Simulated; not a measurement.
{"formula": "RbAlO2", "space_group": "Fd-3m", "property": "Seebeck coefficient against doping and temperature", "of": {"carriers": "electrons"}, "method": {"name": "Boltzmann equation at a constant relaxation time, on r²SCAN's bands with spin–orbit coupling", "program": "The DFT code and BoltzTraP2 26.3.1", "known_error": "In our only tests with gaps over 1 eV in r²SCAN, on three oxides and TiCoSb, whose gaps reach 2.2 eV, it fell short of all 14 measured coefficients, typically by a third."}, "notes": ["BoltzTraP2 interpolated the bands from 72 k-points that symmetry leaves distinct, and misses further points near the edges by about 1 meV.", "Each mass is that of one parabolic band with as many electrons and the same conductivity or Seebeck coefficient.", "While one sign of carrier conducts, the coefficient depends on how the relaxation time changes with energy, and not on its length. The second set of values has scattering in proportion to the density of states, which in doped crystals missed measurements by more, nearly always falling short, and sometimes had the wrong sign.", "The highest power factor is sought among the dopings of 10¹⁷ to 10²¹ per cm³ that give the coefficient the carriers' own sign, and leave the Fermi level within 0.5 eV of the gap.", "Doping only moves the Fermi level in the static crystal's bands, which is crude at 10²¹ per cm³. Phonon drag and polarons are left out, and whether the crystal can be so doped or so heated isn't calculated.", "The remaining notes are on the crystal's structure and ground state.", "A real form can lie above another if it is made at high pressure or temperature. DFT can also misrank two forms, as r²SCAN puts rutile above anatase, and hcp Co above bcc.", "The gap in r²SCAN is typically 20 to 30% too narrow, by our tests."], "caution": "Some of these results are doubtful; see the notes after them.", "structure": {"origin_choice": 2, "cell": {"a": 8.024}, "sites": [["Rb", "8a", 0.125, 0.125, 0.125], ["Al", "8b", 0.375, 0.375, 0.375], ["O", "16d", 0.5, 0.5, 0.5]], "relaxed_in": "r²SCAN", "starting_structure": "a calculated one from the Materials Project"}, "values": {"net_doping_per_cm3": [1e+18, 1e+19, 1e+20, 1e+21], "seebeck_coefficient_microvolt_per_K": {"300 K": [-374, -187, -55, null], "600 K": [-464, -270, -104, null], "900 K": [-518, -321, -142, null]}, "seebeck_coefficient_with_scattering_by_density_of_states_microvolt_per_K": {"300 K": [-326, -146, -35, null], "600 K": [-416, -224, -71, null], "900 K": [-469, -274, -102, null]}, "conductivity_over_relaxation_time_1e18_per_ohm_m_s": {"300 K": [0.07, 0.7, 6.7, null], "600 K": [0.069, 0.68, 6.6, null], "900 K": [0.067, 0.67, 6.5, null]}, "fermi_level_above_the_conduction_band_bottom_eV": {"300 K": [-0.05, 0.03, 0.19, null], "600 K": [-0.15, -0.02, 0.18, null], "900 K": [-0.27, -0.09, 0.16, null]}, "conductivity_mass_in_electron_masses": {"300 K": [0.4, 0.4, 0.42, null], "600 K": [0.41, 0.41, 0.43, null], "900 K": [0.42, 0.42, 0.43, null]}, "seebeck_mass_in_electron_masses": {"300 K": [0.4, 0.4, 0.4, null], "600 K": [0.4, 0.4, 0.4, null], "900 K": [0.4, 0.4, 0.41, null]}, "highest_power_factor_over_relaxation_time_1e10_W_per_m_K2_s": {"300 K": 2.6, "600 K": 7.3, "900 K": 13}, "doping_at_that_power_factor_per_cm3": {"300 K": 2e+19, "600 K": 6e+19, "900 K": 1e+20}, "seebeck_coefficient_at_that_power_factor_microvolt_per_K": {"300 K": -130, "600 K": -132, "900 K": -135}, "gap_of_these_bands_eV": 4.26}, "ground_state": {"method": "r²SCAN", "program": "dft", "energy_above_hull_meV_per_atom": 22, "magnetic_order": "none"}, "notes_on_the_results": {"notes": ["The bands have a gap of 4.26 eV, against a gap of 4.26 eV without spin–orbit coupling.", "Within 0.3 eV of their bottom, the conduction bands have minima at Γ (one valley).", "A null Seebeck coefficient at one doping is where the Fermi level would lie over 0.5 eV beyond the gap, which wasn't calculated.", "The remaining notes are on the crystal's structure and ground state.", "The crystal lies 22 meV per atom above another structure of this formula, one from OQMD in space group Pbca."]}, "run_times": {"this_property": ["r²SCAN+SOC single point with band energies, 2 runs (8 atoms, 4×4×4 k-mesh): 6 s (bands at 20 k-points) and 7 s (bands at 10 k-points) on 4 vCPUs (AMD EPYC).", "r²SCAN+SOC single point with band energies (8 atoms, 4×4×4 k-mesh, bands at 70 k-points): 9 s on 16 vCPUs (AMD EPYC).", "BoltzTraP2, band interpolation and Boltzmann transport (8 atoms, 5 bands, 72 irreducible k-points): 5 s on 4 vCPUs (Intel Xeon).", "BoltzTraP2, band interpolation and search for valleys (8 atoms, 5 bands, 72 irreducible k-points): 6 s on 4 vCPUs (Intel Xeon).", "Together these used 4.0 vCPU-minutes."]}}